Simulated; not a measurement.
{"formula": "Tl3Y3PaS8", "space_group": "R-3m", "property": "band gap", "method": {"name": "HSE06, without phonons or spin–orbit coupling", "program": "dft", "known_error": "We have no test on such magnets, and in our tests on four magnetic dioxides of actinides HSE06 missed the measured gap by 0.3 eV on average."}, "notes": ["Whether the gap is direct is judged in the zone of the magnetic cell, which is twice as large as the crystal's primitive cell and folds its bands.", "Spin–orbit coupling, which is left out, may narrow this gap.", "In our tests on 202 insulators with thallium, it took 0.15 eV off the gap in the median, and up to 1.0.", "HSE06 with spin–orbit coupling isn't set up here for magnets.", "The remaining notes are on the crystal's structure and ground state.", "Few compounds of Pa have been made, so a missing competing phase is likelier than usual.", "A partly filled 5f shell has several states in r²SCAN, and a calculation can end in one that is up to 0.1 eV per atom above the lowest, with another gap and another ranking of the magnetic orders.", "r²SCAN puts the filled 5f levels of protactinium too high and the empty ones too low, so the real gap may be much wider than r²SCAN's.", "The ground state's band edges weren't searched for again with spin–orbit coupling, so its gap with that may be too wide. The ground state's two gaps alone don't show whether spin–orbit coupling has inverted the bands.", "r²SCAN+rVV10 can choose the wrong magnetic order, or give one to a crystal that really has none."], "caution": "The crystal's structure or ground state is in some doubt; see the notes after the results.", "structure": {"cell": {"a": 8.011, "c": 22.397}, "sites": [["Tl", "9d", 0.5, 0, 0.5], ["Y", "9e", 0.5, 0, 0], ["Pa", "3a", 0, 0, 0], ["S", "6c", 0, 0, 0.2673], ["S", "18h", 0.1659, 0.8341, 0.0661]], "relaxed_in": "r²SCAN+rVV10", "starting_structure": "a calculated one from the Alexandria database"}, "values": {"band_gap_eV": 1.93, "gap_type": "indirect, but nearly direct", "least_direct_gap_eV": 1.95, "band_gap_with_spin_orbit_eV": null}, "ground_state": {"method": "r²SCAN+rVV10", "program": "dft", "energy_above_hull_meV_per_atom": 30, "band_gap_eV": 0.59, "band_gap_with_spin_orbit_eV": 0.39, "magnetic_order": "antiferromagnetic", "kind_of_order_is_decided_in_this_method": false}, "notes_on_the_results": {"notes": ["The remaining notes are on the crystal's structure and ground state.", "The ground state's moments on protactinium are the spins alone, without the orbital moments that spin–orbit coupling brings. The real moments on protactinium, and their order, may be quite different, or they may vanish.", "The magnetic order is undecided, since the lowest states are too close to rank with confidence. The spins lie 8.0 Å or more apart and hardly couple, so they would be paramagnetic at all but the lowest temperatures.", "The gap depends on the order: in r²SCAN+rVV10 and on the same k-points, another state, with a net moment of 1.0 μB per formula unit, has a gap that is 0.06 eV narrower."]}, "run_times": {"this_property": ["HSE06 single point with band energies, 2 runs (30 atoms, 12 k-points, bands at 8 k-points, spin-polarised): 13 min each on 32 vCPUs (Intel Xeon).", "PBEsol+U single point, 2 runs (30 atoms, 4 k-points, spin-polarised): 26 s to 1.7 min each on 4 vCPUs (Intel Xeon).", "PBEsol+U search for the lowest filling of the orbitals (30 atoms, 4 k-points, spin-polarised, light settings): 52 s on 4 vCPUs (Intel Xeon).", "Together these used 14 vCPU-hours."]}}